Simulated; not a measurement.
{"formula": "CaIn8", "space_group": "I4/mmm", "property": "electric field gradients and quadrupole couplings", "method": {"name": "r²SCAN", "program": "dft", "known_error": "In our tests on 74 crystals, 83 quadrupole couplings of various elements lay typically 10% from the measured ones, and within 25% four times in five, though small ones can be far off."}, "notes": ["The gradients are for atoms at rest. Vzz is the tensor's principal value of largest size. A coupling is the size of eQVzz/h, for the isotope's tabulated quadrupole moment Q (Stone, IAEA, INDC(NDS)-0833, 2021). A site's number counts its element's sites in the structure's order.", "Spin–orbit coupling is left out, which can move the gradients at and beside In. In our tests it moved some heavy elements' by next to nothing, and Bi's in Bi₂Se₃ by over half."], "caution": "Some of these results are doubtful; see the notes after them.", "structure": {"cell": {"a": 9.983, "c": 4.76}, "sites": [["Ca", "2a", 0, 0, 0], ["In", "8h", 0.3279, 0.3279, 0], ["In", "8i", 0.3389, 0, 0]], "relaxed_in": "r²SCAN", "starting_structure": "a calculated one from the Alexandria database"}, "values": {"sites": {"Ca": {"Vzz_1e21_V_per_m2": 0.19, "asymmetry": 0.0, "isotope": "43Ca", "quadrupole_coupling_size_MHz": 0.188, "highest_NQR_line_MHz": 0.04}, "In1": {"Vzz_1e21_V_per_m2": 3.88, "asymmetry": 0.07, "Vzz_axis": "at right angles to c", "isotope": "115In", "quadrupole_coupling_size_MHz": 72.5, "highest_NQR_line_MHz": 12.1}, "In2": {"Vzz_1e21_V_per_m2": -4.32, "asymmetry": 0.57, "Vzz_axis": "at right angles to c (along its bonds to Ca and In)", "isotope": "115In", "quadrupole_coupling_size_MHz": 80.6, "highest_NQR_line_MHz": 13.1}}}, "ground_state": {"method": "r²SCAN", "program": "dft", "energy_above_hull_meV_per_atom": 37, "magnetic_order": "none"}, "notes_on_the_results": {"notes": ["By Löwdin's projections, In1's p orbital along the axis of Vzz holds 0.55 electrons, and the two across it 0.62 each on average; In2's p orbital along the axis of Vzz holds 0.66 electrons, and the two across it 0.58 each on average. These counts move charge from anions to cations, so they compare only between sites with like neighbours, and to about 0.03 electron. In our tests an imbalance of under 0.2 electron followed the gradient poorly.", "At Ca, a coarser mesh of k-points may change the gradient by up to a quarter, or by 0.04 × 10²¹ V/m² where it is small."]}, "run_times": {"this_property": ["r²SCAN single point with electric field gradients, 2 runs (9 atoms): 9 s (1,029 k-points) and 16 s (2,187 k-points) on 16 vCPUs (AMD EPYC).", "r²SCAN single point (9 atoms, 360 k-points): 22 s on 4 vCPUs (AMD EPYC).", "Together these used 8.1 vCPU-minutes."]}}